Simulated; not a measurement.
{"formula": "Y2RhZn", "space_group": "P2_1/m", "property": "plasma frequency and Fermi velocity", "method": {"name": "r²SCAN", "program": "The DFT code and BoltzTraP2 26.3.1", "known_error": "In our tests on 28 metals, its plasma frequencies missed the measured ones by 13% in the median and were mostly too high, most of all in the magnets Fe and FeSn, at 1.7 and 2.6 times the measured."}, "notes": ["BoltzTraP2 interpolated the bands from 2414 irreducible k-points. The sums over the Fermi surface are at 300 K, without spin–orbit coupling. The plasma frequency is Drude's, unscreened. All electrons are taken to have one mean free path λ, which isn't calculated. Correlations that make electrons heavier are left out."], "caution": "The crystal's structure or ground state is in some doubt; see the notes after the results.", "structure": {"cell": {"a": 5.648, "b": 4.371, "c": 7.732, "beta": 111.1}, "sites": [["Y", "2e", 0.2127, 0.25, 0.4363], ["Y", "2e", 0.2287, 0.25, 0.9232], ["Rh", "2e", 0.6426, 0.25, 0.2836], ["Zn", "2e", 0.6523, 0.25, 0.7861]], "relaxed_in": "r²SCAN", "starting_structure": "a calculated one from the Alexandria database"}, "values": {"plasma_frequency_eV": 3.51, "rms_fermi_velocity_1e5_m_per_s": 3.83, "resistivity_times_mean_free_path_1e-16_ohm_m2": 16.3, "lowest_plasma_frequency_eV": 2.59, "highest_plasma_frequency_eV": 4.08, "resistivity_times_mean_free_path_along_best_axis_1e-16_ohm_m2": 13.0, "resistivity_times_mean_free_path_along_worst_axis_1e-16_ohm_m2": 29.2}, "ground_state": {"method": "r²SCAN", "program": "dft", "energy_above_hull_meV_per_atom": 8, "magnetic_order": "none"}, "notes_on_the_results": {"notes": ["The plasma frequency is 4.08 eV along b, 3.69 at 6° from c and 2.59 at 6° from the normal to the bc plane, with a root mean square of 3.51. On their own k-mesh, these sums have 0.72 states per eV and atom at the Fermi level.", "The resistivity times λ is 13.0 × 10⁻¹⁶ Ω m² along b, 13.7 at 7° from c and 29.2 at 7° from the normal to the bc plane, with a harmonic mean of 16.3.", "The remaining notes are on the crystal's structure and ground state.", "Learned potentials relaxed some other structures of this formula and put them higher, and DFT didn't calculate them, so one may still be lower."]}, "run_times": {"this_property": ["r²SCAN single point with band energies, 8 runs (8 atoms, 280 k-points): from 7 s (bands at 126 k-points) to 28 s (bands at 1,207 k-points) on 16 vCPUs (AMD EPYC), summing to 2.4 min.", "BoltzTraP2, band interpolation and Boltzmann transport, 4 runs (8 atoms, 6 bands): from 3 s (126 irreducible k-points) to 26 s (2,414 irreducible k-points) on 4 vCPUs (Intel Xeon), summing to 38 s.", "Together these used 41 vCPU-minutes."]}}